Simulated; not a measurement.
{"formula": "Ti8GeSi7", "space_group": "P-1", "property": "barrier to an atom's migration", "of": {"atom": "Ti", "mechanism": "interstitial", "path": "the easiest"}, "method": {"name": "a search for hops in the learned potential PET-MAD, which gave no path to be calculated in r²SCAN", "program": "UPET 0.3.1 and ASE 3.30", "known_error": "For self-interstitials in our tests, plain r²SCAN was within 0.06 eV of the measured barrier in four pure metals, and 0.8 eV above it in platinum."}, "notes": ["The search ran in the learned potential PET-MAD, in a supercell of 64 atoms that repeats every 9.8 Å, with the crystal's lattice held. The interstitial and its saddles were then relaxed again in a cell of 256 atoms (16.4 Å), whose energies are given.", "Within one search, any second potential only recalculates the energies, with no atom moved, and its figures aren't given here."], "caution": "Some of these results are doubtful; see the notes after them.", "structure": {"cell": {"a": 8.227, "b": 8.233, "c": 8.837, "alpha": 110.16, "beta": 110.12, "gamma": 105.11}, "sites": [["Ti", "2i", 0.0361, 0.2114, 0.3754], ["Ti", "2i", 0.0871, 0.405, 0.1279], ["Ti", "2i", 0.1625, 0.8411, 0.3771], ["Ti", "2i", 0.2143, 0.0393, 0.1246], ["Ti", "2i", 0.2862, 0.4585, 0.872], ["Ti", "2i", 0.3359, 0.6592, 0.6243], ["Ti", "2i", 0.4129, 0.0894, 0.8751], ["Ti", "2i", 0.4608, 0.2888, 0.6227], ["Ge", "2i", 0.2594, 0.7118, 0.1248], ["Si", "2i", 0.0121, 0.4679, 0.625], ["Si", "2i", 0.0934, 0.1368, 0.8748], ["Si", "2i", 0.1565, 0.112, 0.625], ["Si", "2i", 0.2382, 0.7831, 0.8725], ["Si", "2i", 0.344, 0.3869, 0.3751], ["Si", "2i", 0.4068, 0.3622, 0.1249], ["Si", "2i", 0.49, 0.0353, 0.3773]], "relaxed_in": "r²SCAN", "starting_structure": "an ordered model of a disordered alloy, made by putting other elements into a structure from the Materials Project or the Crystallography Open Database and relaxing it with the learned potential PET-OMat"}, "values": {"barrier_eV": null}, "ground_state": {"method": "r²SCAN", "program": "dft", "energy_above_hull_meV_per_atom": 8, "magnetic_order": "none"}, "notes_on_the_results": {"notes": ["No barrier is given, since in the learned potential PET-MAD the extra Ti takes a site of Si and pushes that atom out, which would then move on in its place.", "The interstitial can rest in several forms. Form A is at (0.43, 0.38, 0.12), with 3 Si at 2.37 to 2.53 Å and 6 Ti at 2.54 to 2.89 Å (1 atom of Si has moved 2.3 Å). Form B, which is 0.10 eV higher, is at (0.43, 0.08, 0.02), with 1 Ti at 1.94 Å and 3 Si at 2.37 to 2.42 Å. Form C, which is 0.13 eV higher, is at (0.20, 0.06, 0.26), with 1 Ti at 1.94 Å and 3 Si at 2.37 to 2.44 Å. Form D, which is 0.16 eV higher, is at (0.54, 0.19, 0.23), with 1 Ti at 1.95 Å and 3 Si at 2.37 to 2.42 Å. Form E, which is 0.16 eV higher, is at (0.81, 0.17, 0.48), with 1 Ti at 1.95 Å and 3 Si at 2.37 to 2.43 Å. Form F, which is 0.15 eV higher, is at (0.18, 0.12, 0.62), with 3 Si at 2.36 to 2.53 Å and 6 Ti at 2.54 to 2.90 Å (1 atom of Si has moved 2.4 Å). Form G is 0.18 eV higher.", "Energies are counted from the interstitial's lowest form. The interstitial's lowest hops are one from form B to form F, in which 2 atoms move together, by 2.53 and 1.23 Å, with its saddle at 0.28 eV (1.43 in the smaller cell); one from form C to form D, in which 2 atoms move together, by 2.31 and 1.22 Å, at 0.33 eV; one from form B to form C, in which 2 atoms move together, by 2.32 and 1.22 Å, at 0.34 eV; one from form D to form E, in which 2 atoms move together, by 2.70 and 2.66 Å, at 0.34 eV (0.73 in the smaller cell); one from form C to form C, in which 2 atoms move together, by 3.57 and 1.22 Å, at 0.35 eV (0.70 in the smaller cell). Of 80 candidate hops, 31 were followed to a saddle.", "As the potential relaxes them, without DFT, the hops that it followed to a saddle cross the crystal along a at 0.39 eV, which fails a check and may be far off. That figure doesn't count as a value. Halfway along, and roughly relaxed by the potential in the smaller cell, 4 hops whose saddles weren't reached lie at 0.28 eV, 0.30 eV, 0.32 eV and 0.35 eV. The search broke down there, so that is no result. 2 of their bands had their highest images at 22.80 eV and 41.29 eV when given up, which is no result either. Every barrier, place, length and energy here, but the perfect crystal's, comes from structures that the learned potential relaxed and DFT didn't.", "In hindsight, the atoms don't move in step in the hop whose moves are 3.57 and 1.22 Å, though they're said to move together. At the top of its path, at least one of them has under a third of the fastest one's pace, for the length of its move."]}, "run_times": {"this_property": ["The learned potential PET-MAD, relaxations and nudged elastic bands for an interstitial's hops (65 atoms, at least 31 paths, minima and saddles relaxed again with 257 atoms): 2.2 h on 16 vCPUs (AMD EPYC)."]}}